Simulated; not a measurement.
{"formula": "Mn4AuZnN2", "space_group": "Amm2", "property": "plasma frequency and Fermi velocity", "method": {"name": "r²SCAN", "program": "The DFT code and BoltzTraP2 26.3.1", "known_error": "In our tests on 28 metals, its plasma frequencies missed the measured ones by 13% in the median and were mostly too high, most of all in the magnets Fe and FeSn, at 1.7 and 2.6 times the measured."}, "notes": ["BoltzTraP2 interpolated the bands from 462 irreducible k-points. The sums over the Fermi surface are at 300 K, without spin–orbit coupling. The plasma frequency is Drude's, unscreened. All electrons are taken to have one mean free path λ, which isn't calculated. Correlations that make electrons heavier are left out.", "These are the figures of the magnetic order that is given, and can change much with that order.", "The remaining notes are on the crystal's structure and ground state.", "r²SCAN can give a metal moments that are too large, or that the real one lacks, and can choose the wrong order.", "r²SCAN's large moments on Mn made several metals' volumes over 5% too large in our tests."], "structure": {"cell": {"a": 13.317, "b": 3.02, "c": 4.915}, "sites": [["Mn", "4c", 0.1684, 0, 0], ["Mn", "4c", 0.3404, 0, 0.3298], ["Au", "2a", 0, 0, 0.3381], ["Zn", "2b", 0.5, 0, 0.9848], ["N", "4c", 0.2542, 0, 0.6612]], "relaxed_in": "r²SCAN", "starting_structure": "a calculated one from the Open Quantum Materials Database"}, "values": {"plasma_frequency_eV": 2.86, "rms_fermi_velocity_1e5_m_per_s": 4.05, "resistivity_times_mean_free_path_1e-16_ohm_m2": 26.7, "lowest_plasma_frequency_eV": 1.35, "highest_plasma_frequency_eV": 3.98, "resistivity_times_mean_free_path_along_best_axis_1e-16_ohm_m2": 13.9, "resistivity_times_mean_free_path_along_worst_axis_1e-16_ohm_m2": 97.1}, "ground_state": {"method": "r²SCAN", "program": "dft", "energy_above_hull_meV_per_atom": 64, "magnetic_order": "antiferromagnetic"}, "notes_on_the_results": {"notes": ["The plasma frequency is 3.98 eV along b, 2.63 along c and 1.35 along a, with a root mean square of 2.86. On their own k-mesh, these sums have 0.24 states per eV and atom at the Fermi level.", "The resistivity times λ is 13.9 × 10⁻¹⁶ Ω m² along b, 33.4 along c and 97.1 along a, with a harmonic mean of 26.7.", "The remaining notes are on the crystal's structure and ground state.", "The crystal's relaxation began in space group P-6m2 with 8 atoms in the primitive cell, and didn't keep that symmetry."]}, "run_times": {"this_property": ["r²SCAN single point with band energies, 5 runs (16 atoms, 468 k-points, spin-polarised): from 72 s (bands at 198 k-points) to 3.3 min (bands at 320 k-points) on 16 vCPUs, summing to 8.7 min.", "BoltzTraP2, band interpolation and Boltzmann transport, 3 runs (16 atoms, 12 bands): from 5 s (82 irreducible k-points) to 5 s (462 irreducible k-points) on 4 vCPUs (AMD EPYC), summing to 15 s.", "Together these used 2.3 vCPU-hours."]}}